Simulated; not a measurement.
{"formula": "AgGa5Se8", "space_group": "P-42m", "property": "electric field gradients and quadrupole couplings", "method": {"name": "r²SCAN+rVV10", "program": "dft", "known_error": "In our tests on 74 crystals, 83 quadrupole couplings of various elements lay typically 10% from the measured ones, and within 25% four times in five, though small ones can be far off."}, "notes": ["The gradients are for atoms at rest. Vzz is the tensor's principal value of largest size. A coupling is the size of eQVzz/h, for the isotope's tabulated quadrupole moment Q (Stone, IAEA, INDC(NDS)-0833, 2021). A site's number counts its element's sites in the structure's order.", "The remaining notes are on the crystal's structure and ground state.", "r²SCAN+rVV10 puts Cu's and Ag's filled d levels too high, so such a compound's gap is typically 0.6 to 1.1 eV too narrow, and can close."], "values": {"sites": {"Ag": {"Vzz_1e21_V_per_m2": -4.08, "asymmetry": 0.0}, "Ga1": {"Vzz_1e21_V_per_m2": 0.083, "asymmetry": 0.0, "Vzz_axis": "along c", "isotope": "69Ga", "quadrupole_coupling_size_MHz": 0.343, "highest_NQR_line_MHz": 0.172}, "Ga2": {"Vzz_1e21_V_per_m2": -4.55, "asymmetry": 0.6, "Vzz_axis": "at right angles to c", "isotope": "69Ga", "quadrupole_coupling_size_MHz": 18.8, "highest_NQR_line_MHz": 9.97}, "Se1": {"Vzz_1e21_V_per_m2": -19.0, "asymmetry": 0.3}, "Se2": {"Vzz_1e21_V_per_m2": -27.7, "asymmetry": 0.53}}}, "structure": {"cell": {"a": 5.449, "c": 11.534}, "sites": [["Ag", "1a", 0, 0, 0], ["Ga", "1b", 0.5, 0.5, 0.5], ["Ga", "4m", 0, 0.5, 0.2555], ["Se", "4n", 0.232, 0.232, 0.3896], ["Se", "4n", 0.2718, 0.2718, 0.8649]], "relaxed_in": "r²SCAN+rVV10", "starting_structure": "a calculated one, made by putting other elements into a structure from the Materials Project or the Crystallography Open Database and relaxing it with the learned potential PET-OMat"}, "ground_state": {"method": "r²SCAN+rVV10", "program": "dft", "energy_above_hull_meV_per_atom": 6, "magnetic_order": "none"}, "notes_on_the_results": {"notes": ["By Löwdin's projections, Ga1's p orbital along the axis of Vzz holds 0.57 electrons, and the two across it 0.57 each on average; Ga2's p orbital along the axis of Vzz holds 0.60 electrons, and the two across it 0.56 each on average. These counts move charge from anions to cations, so they compare only between sites with like neighbours, and to about 0.03 electron. In our tests an imbalance of under 0.2 electron followed the gradient poorly."]}, "run_times": {"this_property": ["r²SCAN+rVV10 single point with electric field gradients (14 atoms, 128 k-points): 34 s on 4 vCPUs (AMD EPYC).", "r²SCAN+rVV10 single point (14 atoms, 128 k-points): 45 s on 4 vCPUs (AMD EPYC).", "Together these used 5.3 vCPU-minutes."]}}